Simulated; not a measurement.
{"formula": "GdCmV2O8", "space_group": "I-4m2", "property": "relaxed structure and formation energy", "method": {"name": "r²SCAN", "program": "dft", "known_error": "On compounds of Pa to Cm in our tests, with or without rVV10, it missed over 50 measured formation enthalpies by 0.07 to 0.08 eV per atom and 147 volumes by 2.2% on average."}, "notes": ["DFT took every step of the relaxation. No distortion of lower symmetry was looked for, except any that an order of spins or orbitals brings, so the crystal may be unstable against one.", "The values with spin–orbit coupling rest on a further run, with no atom moved and the spins started along c. All the others leave it out. With Pa to Cm we haven't tested the coupling's effect on the formation energy against measurement, and it can differ much between functionals and between programs.", "The hull is built from a list of measured and predicted phases of these elements, in the same method. Most of those were relaxed by a learned potential and then loosely by DFT, which in a few left the potential's cell as it was.", "In our tests the cohesive energies of 22 transition metals missed by 0.4 eV per atom on average, and a compound carries its elements' errors in proportion.", "In our tests the cohesive energies of Th to Cm missed by up to 1 eV per atom.", "The density takes Cm's mass number as 247.", "A label such as V1 counts that element's sites, in the structure's order.", "Our list of phases has no other structure of this formula, so none was compared.", "Nearly all the compounds of Cm from which the hull is built are copies of like elements' compounds, so a missing competing phase is likelier than usual.", "Curium has no stable isotope, so this crystal is radioactive.", "The gap in r²SCAN is typically 20 to 30% too narrow, by our tests.", "With spin–orbit coupling a gap in r²SCAN is usually too narrow, so it needn't be nearer the real one than the gap without.", "r²SCAN can choose the wrong magnetic order, or give one to a crystal that really has none."], "structure": {"cell": {"a": 7.259, "c": 6.375}, "sites": [["Gd", "2a", 0, 0, 0], ["Cm", "2c", 0, 0.5, 0.25], ["V", "2b", 0, 0, 0.5], ["V", "2d", 0, 0.5, 0.75], ["O", "8i", 0.1804, 0, 0.6722], ["O", "8i", 0.3169, 0, 0.0811]], "relaxed_in": "r²SCAN", "before_relaxation": {"source": "a guess, made by putting other elements into another crystal's structure, with its cell estimated from like compounds, by learned potentials and a fit to DFT's volumes", "space_group": "I-4m2", "cell": {"a": 7.331, "c": 6.439}, "sites": [["Gd", "2a", 0, 0, 0], ["Cm", "2c", 0, 0.5, 0.25], ["V", "2b", 0, 0, 0.5], ["V", "2d", 0, 0.5, 0.75], ["O", "8i", 0.1818, 0, 0.6742], ["O", "8i", 0.3169, 0, 0.077]]}}, "values": {"formation_energy_eV_per_atom": -3.21, "energy_above_hull_meV_per_atom": 1, "cohesive_energy_eV_per_atom": 6.53, "band_gap_eV": 2.58, "gap_is_direct": true, "least_direct_gap_eV": 2.58, "density_g_per_cm3": 6.27, "volume_Å3_per_atom": 14.0, "magnetic_order": "ferrimagnetic", "kind_of_order_is_decided_in_this_method": true, "net_moment_μB_per_formula_unit": 0.0, "formation_energy_with_spin_orbit_eV_per_atom": -3.204, "band_gap_with_spin_orbit_eV": 1.83, "dimensions_of_bonding": 3, "is_polar": false, "nearest_neighbours_Å": {"V–O": 1.71, "Gd–O": 2.36, "Cm–O": 2.37}, "neighbours": {"Gd": "8 O (4 at 2.36 and 4 at 2.47 Å) [distorted GdO₈ triangular dodecahedron]", "Cm": "8 O (4 at 2.37 and 4 at 2.49 Å)", "V1": "4 O at 1.71 Å [VO₄ tetrahedron, angles 100 to 114°]", "V2": "4 O at 1.71 Å [VO₄ tetrahedron, angles 102 to 113°]", "O1": "1 V at 1.71 Å, 1 Cm at 2.37 Å and 1 Gd at 2.47 Å", "O2": "1 V at 1.71 Å, 1 Gd at 2.36 Å and 1 Cm at 2.49 Å"}, "shortest_distances_of_other_pairs_Å": {"Gd–V": 3.19, "Cm–V": 3.19, "Gd–Cm": 3.96, "V–V": 3.96}, "lowest_mixture_of_other_formulas": [{"formula": "GdCm3V4O16", "space_group": "C222", "share_of_atoms": 0.5, "formation_energy_eV_per_atom": -3.191, "structure_is_by_analogy": true}, {"formula": "Gd3CmV4O16", "space_group": "C222", "share_of_atoms": 0.5, "formation_energy_eV_per_atom": -3.23, "structure_is_by_analogy": true}], "energy_above_that_mixture_meV_per_atom": 1}, "notes_on_the_results": {"notes": ["Through its 8 O, Gd shares edges with 4 Cm and 2 V, and corners with 4 V. Through its 8 O, Cm shares edges with 4 Gd and 2 V, and corners with 4 V. Through its 4 O, V1 shares edges with 2 Gd, and corners with 4 Cm. Through its 4 O, V2 shares edges with 2 Cm, and corners with 4 Gd.", "The formation energy is relative to ferromagnetic hcp Gd, antiferromagnetic distorted double hcp Cm, bcc V and O₂ molecules.", "The relaxed crystal is itself among the listed phases, one built by analogy with a form of GdYV₂O₈.", "The band gap is direct, at Γ. Both edges of the gap belong to the spin of the negative moments."]}, "run_times": {"relaxation_and_ground_state": ["r²SCAN single point, 9 runs (spin-polarised): from 10 s (12 atoms, 32 k-points, light settings) to 48 s (12 atoms, 6×6×6 k-mesh) on 4 vCPUs, summing to 4.5 min.", "r²SCAN single point (24 atoms, 108 k-points, spin-polarised): 36 s on 16 vCPUs (AMD EPYC).", "r²SCAN relaxation (12 atoms, 4×4×4 k-mesh, spin-polarised, 6 steps): 2.2 min on 4 vCPUs (Intel Xeon).", "r²SCAN single point with band energies (12 atoms, 6×6×6 k-mesh, bands at 60 k-points, spin-polarised): 11 s on 16 vCPUs (AMD EPYC).", "r²SCAN single point with band energies, 2 runs (12 atoms, spin-polarised): 17 s (32 k-points, bands at 8 k-points) and 36 s (6×6×6 k-mesh, bands at 3 k-points) on 4 vCPUs.", "r²SCAN+SOC single point with band energies (12 atoms, 32 k-points, bands at 8 k-points): 97 s on 4 vCPUs (Intel Xeon).", "r²SCAN+SOC single point with band energies (12 atoms, 32 k-points, with a search for the band edges over many further k-points): 49 s on 16 vCPUs (AMD EPYC).", "Together these used 62 vCPU-minutes."]}}